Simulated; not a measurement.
{"formula": "BaPd2As2", "space_group": "P4/nmm", "property": "Bader charges", "method": {"name": "r²SCAN, with Bader's analysis of the density", "program": "our DFT code", "known_error": "In our tests on over 100 crystals, our DFT code's and VASP's mean charges of an element differed by 0.01 e in the median, and by about 0.3 e at most, in perchlorates, where our DFT code's match a calculation with all the electrons."}, "notes": ["Sites are numbered by element in the order of the structure's list, and are given only where an element's atoms differ by 0.05 e or more.", "A Bader charge is not an oxidation state: in a salt it's usually smaller, and in an alloy it also counts how the atoms share the space.", "Our own script averages the atoms' charges, and gives any maximum of the density on a bond between two like atoms of a non-metal or metalloid to those atoms.", "Electrons between the atoms, as in an electride, count as an atom's unless the density has a maximum there."], "caution": "The crystal's structure or ground state is in some doubt; see the notes after the results.", "structure": {"origin_choice": 2, "cell": {"a": 4.559, "c": 10.174}, "sites": [["Ba", "2c", 0.25, 0.25, 0.2516], ["Pd", "2a", 0.75, 0.25, 0], ["Pd", "2c", 0.25, 0.25, 0.6144], ["As", "2b", 0.75, 0.25, 0.5], ["As", "2c", 0.25, 0.25, 0.8753]], "relaxed_in": "r²SCAN", "starting_structure": "a calculated one from the Open Quantum Materials Database"}, "values": {"mean_charges_e": {"Ba": 1.3, "Pd": -0.31, "As": -0.34}, "charges_of_unlike_sites_e": {"Pd1": -0.27, "Pd2": -0.36, "As1": -0.26, "As2": -0.42}, "mean_basin_volumes_Å3": {"Ba": 24.3, "Pd": 19.7, "As": 21.0}}, "ground_state": {"method": "r²SCAN", "program": "our DFT code", "energy_above_hull_meV_per_atom": 16, "magnetic_order": "none"}, "notes_on_the_results": {"notes": ["The remaining notes are on the crystal's structure and ground state.", "The crystal lies 16 meV per atom above another structure of this formula, one from the Materials Project in space group I4/mmm."]}, "run_times": {"this_property": ["Our DFT code, r²SCAN single point with Bader charges (10 atoms, 432 k-points): 41 s on 4 vCPUs (Intel Xeon)."]}}